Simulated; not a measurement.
{"formula": "AlSb", "space_group": "F-43m", "property": "the thermal expansion, the Grüneisen parameter, and the volume and bulk modulus when warm", "method": {"name": "quasi-harmonic phonons, starting from the crystal as relaxed in r²SCAN+rVV10", "program": "The DFT code; the learned potential PET-OMAD; the learned potential PET-MAD; the learned potential PET-OMat", "settings": {"functional": "PBEsol", "axes": false}, "run_in": "PBEsol", "by_quantity": ["bulk modulus: PBEsol, Reuss's bound at 300 K, on the crystal relaxed again in that", "Grüneisen parameter, linear thermal expansion: PBEsol, quasi-harmonic to first order, at 300 K, on the crystal relaxed again in that", "heat capacity: PBEsol, quasi-harmonic to first order, at constant pressure, with the electrons' part, if any, at 300 K, on the crystal relaxed again in that", "mean linear thermal expansion: PBEsol, quasi-harmonic to first order, on the crystal relaxed again in that"], "in_general": "Phonons at a few wavevectors are calculated with the crystal pulled and pushed, after relaxing it in the chosen functional. Grüneisen's relation gives the expansion, at the volume of 0 K. Further anharmonicity and magnetic disorder are left out. For 50 simple crystals at 300 K, PBEsol and r²SCAN were typically 5–10% off measurement, and one time in ten a quarter off (Adachi, 2009; Corruccini and Gniewek, 1961; others). The DFT code gives the forces and stresses. Our own scripts take the compliance and the phonons by finite differences, and sum over the modes. Learned potentials, on structures that they relaxed, usually guide the choice of wavevectors and swelling.", "caveats": ["Learned potentials only chose its wavevectors and screened its stability.", "This first-order formula was chosen here over the full quasi-harmonic one because it matched measured expansions better, and this crystal may have been among those compared."]}, "caution": "Some of these results are doubtful; see the notes after them.", "values": {"mean_linear_thermal_expansion_at_300_K_by_PBEsol_in_10⁻⁶/K": 4.0, "mean_linear_thermal_expansion_from_300_to_1000_K_by_PBEsol_in_10⁻⁶/K": 4.6, "mean_Grüneisen_parameter_at_300_K_by_PBEsol": 0.49, "thermal_pressure_coefficient_at_300_K_by_PBEsol_in_MPa/K": 0.63, "Reuss_bulk_modulus_at_300_K_by_PBEsol_in_GPa": "52.9 (and 54.0 at 0 K without vibrations)", "heat_capacity_at_constant_pressure_at_300_K_by_PBEsol_in_J/(K·mol_of_atoms)": 22.8, "volume_at_300_K_with_vibrations_by_PBEsol_in_Å³_per_atom": "29.35 (and 29.20 without them)", "mean_linear_thermal_expansion_at_300_K_in_the_full_quasi-harmonic_approximation_by_PBEsol_in_10⁻⁶/K": 4.0, "share_of_the_positive_part_of_the_expansion_at_300_K_that_modes_with_a_negative_Grüneisen_parameter_cancel_by_PBEsol_in_%": 40}, "structure": {"cell": {"a": 6.159}, "sites": [["Al", "4a", 0, 0, 0], ["Sb", "4c", 0.25, 0.25, 0.25]], "relaxed_in": "r²SCAN+rVV10", "starting_structure": "a measured one from the Crystallography Open Database"}, "notes_on_the_results": {"notes": ["Thermal expansion, quasi-harmonic to first order, in the DFT code with PBEsol, after relaxing the crystal again in that method, to 29.20 Å³ per atom. The phonons are frozen waves at 6 special wavevectors, in supercells of up to 12 atoms, with the crystal pulled and pushed by up to 0.8%. The wavevectors were chosen by the learned potentials PET-OMAD and PET-MAD, which give 2.3 and 3.2 × 10⁻⁶/K for the mean coefficient, on structures that the potentials relaxed and DFT didn't. In our tests such a set typically missed a denser one's mean coefficient by 1%, and one time in ten by 4%.", "At 300 K the mean linear coefficient is 4.0 × 10⁻⁶/K. The mean coefficient is 0.3 at 100 K, 3.0 at 200 K, 4.4 at 400 K, 4.6 at 500 K, 4.7 at 700 K, 4.8 at 1000 K and 4.9 at 1300 K, and averages 4.6 from 300 to 1000 K. The modes and the stiffness are kept as at 0 K, so a real crystal's coefficient usually rises further when hot.", "At 300 K the coefficient is the mean Grüneisen parameter, 0.49, times the heat capacity, 1.29 J/(K cm³), over three times the bulk modulus, 53.2 GPa by Reuss's bound, all at the volume that zero-point motion gives at 0 K. The first two multiply to the thermal pressure coefficient, by which the pressure rises at fixed volume: 0.63 MPa/K. The full quasi-harmonic approximation, which lets the crystal soften as it swells and here, as a simplification, takes each frequency as a straight line in the strain, gives 4.0 × 10⁻⁶/K, and in insulators tends to overshoot.", "The lower half of the modes, at 86 cm⁻¹ on average and with 87% of their kinetic energy on Sb, have a Grüneisen parameter of −0.25, and add −1.1 × 10⁻⁶/K to the mean coefficient. For the upper half (299 cm⁻¹, 87% on Al) those are 1.35 and 5.1. In our test, a finer set of wavevectors typically moved such a parameter by under 0.1, but by up to 0.4, and a frequency by up to 6%.", "Modes with a negative Grüneisen parameter, which stiffen as the crystal swells, take 2.6 × 10⁻⁶/K from the mean coefficient, which is 40% of what the rest adds. They lie at 63 cm⁻¹ on average, with 83% of their kinetic energy on Sb.", "Zero-point motion changes the static crystal's volume by +0.39%, and warming to 300 K by a further +0.14%, which makes 29.35 Å³ per atom. That takes the bulk modulus from the static crystal's 54.0 GPa to 52.9. The heat capacity at 300 K is 22.8 J/(K·mol of atoms) at constant volume, and 22.8 at constant pressure.", "The calculated modes' frequencies follow, in cm⁻¹ at the volume of 0 K, with each one's Grüneisen parameter under an even pressure in brackets. At q = (1/6, 1/6, 1/6), which stands for 7.4% of the zone: 2 × 33 (−0.54), 74 (1.08), 2 × 305 (1.21), 325 (1.06). At L, which stands for 3.7% of the zone: 2 × 47 (−2.14), 146 (0.88), 2 × 300 (1.35), 319 (1.16). At q = (1/2, 1/6, 1/6), which stands for 22.2% of the zone: 54 (−1.09), 66 (−0.23), 112 (1.03), 293 (1.41), 294 (1.41), 320 (1.08). At q = (1/2, 1/2, 1/6), which stands for 22.2% of the zone: 56 (−1.20), 76 (−0.31), 130 (0.93), 294 (1.45), 295 (1.39), 308 (1.19). At q = (5/6, 1/6, 1/6), which stands for 22.2% of the zone: 62 (−1.95), 80 (−0.86), 140 (1.16), 286 (1.58), 287 (1.58), 320 (1.09). At q = (5/6, 1/2, 1/6), which stands for 22.2% of the zone: 74 (−0.84), 89 (−0.46), 134 (1.12), 286 (1.53), 296 (1.53), 298 (1.21). Here q is in the reciprocal axes of the conventional cell.", "In DFT the crystal is stable at the wavevectors that were calculated, near the volume that zero-point motion gives it, and hasn't been tested elsewhere. It is stable throughout the zone in the learned potentials PET-OMAD, PET-MAD and PET-OMat, on structures that the potentials relaxed and DFT didn't. Left out are defects, melting and other changes of phase, and any anharmonicity beyond the modes' shift with strain."], "on_the_method": {"caveats": ["The wavevectors were chosen by the learned potentials PET-OMAD and PET-MAD, which give 2.3 and 3.2 × 10⁻⁶/K for the mean coefficient, on structures that the potentials relaxed and DFT didn't. In our tests such a set typically missed a denser one's mean coefficient by 1%, and one time in ten by 4%.", "For the upper half (299 cm⁻¹, 87% on Al) those are 1.35 and 5.1. In our test, a finer set of wavevectors typically moved such a parameter by under 0.1, but by up to 0.4, and a frequency by up to 6%."]}}, "run_times": {"this_calculation": ["PBEsol single point, 46 runs: from 1 s (2 atoms, 6×6×6 k-mesh) to 22 s (12 atoms, 72 k-points) on 4 vCPUs (Intel Xeon), summing to 11 min.", "PBEsol relaxation (2 atoms, 6×6×6 k-mesh, 2 steps): 2 s on 4 vCPUs (Intel Xeon).", "The learned potential PET-OMAD, relaxation, and quasi-harmonic phonons in supercells (2-atom unit cell): 24 s on 4 vCPUs (AMD EPYC).", "The learned potential PET-MAD, relaxation, and quasi-harmonic phonons in supercells (2-atom unit cell): 39 s on 4 vCPUs (AMD EPYC).", "The learned potential PET-OMat, relaxation, and quasi-harmonic phonons in supercells (2-atom unit cell): 28 s on 4 vCPUs (AMD EPYC).", "Together these used 48 vCPU-minutes."]}}